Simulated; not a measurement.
{"formula": "La2Pt4GaAl", "space_group": "P-3m1", "property": "optical response and colour of a metal", "method": {"name": "r²SCAN", "program": "dft", "known_error": "In our tests on 21 metals, its reflectance near 633 nm missed the measured one by 4 percentage points in the median, but by 19 to 28 in copper, TiN and AuAl₂, and in an earlier test by 38 in VN."}, "notes": ["The spectrum is that of independent particles, without local fields or spin–orbit coupling. The free electrons' damping isn't calculated, but taken as 0.1 eV. The transitions between bands are smeared by 0.1 eV, and their lifetimes, which would smooth peaks and dips, are left out.", "A reflectance is a flat surface's at normal incidence, and the colour is that of its mirror reflection in daylight. They and ε are means over polarisations. The film is free-standing and has that mean ε, and the sunlight is AM1.5G. The sphere is far smaller than the wavelength, and a value for a range is a mean over photon energy. The dip is the lowest clear local minimum from 390 to 750 nm, and its place is only rough.", "r²SCAN misplaces the f levels of La, so the transitions from or to them are unreliable.", "The lowest plasmon is taken as the first energy at which ε₁ rises through zero with an ε₂ under 2, or under 5 if that zero is sharp. The strongest peak of energy loss can lie far higher. Over 8 eV ε₁ often grazes zero, so the plasmon can be many eV wide, and another zero could have counted. Its energy hasn't been tested against measurement."], "values": {"unscreened_plasma_energy_of_free_electrons_eV": 4.82, "least_unscreened_plasma_energy_over_polarisations_eV": 4.21, "polarisation_of_plasmon_and_onset": "across c", "lowest_plasmon_eV": 12.48, "interband_onset_eV": null, "reflectance_percent": {"450 nm": 44, "550 nm": 41, "633 nm": 52, "650 nm": 54}, "permittivity_at_633_nm": {"ε1": -3.2, "ε2": 9.7}, "dip_in_reflectance": {"wavelength_nm": 500, "reflectance_percent": 40}, "interband_ε2": {"0.5 eV": 72, "0.75 eV": 50, "1 eV": 32, "1.25 eV": 25, "1.5 eV": 15, "2 eV": 9.3, "3 eV": 12, "5 eV": 6.9}, "plasmonic_quality_−ε1/ε2_at_633_nm": 0.32, "colour_CIELAB": {"L*": 71, "a*": 7, "b*": -1, "C*": 8}, "sunlight_absorbed_by_an_opaque_piece_percent": 41, "daylight_through_a_10_nm_film_percent": 40, "width_of_hyperbolic_range_eV": 0.0, "absorption_of_a_small_sphere_in_water_um2_per_um3": {"400 to 700 nm": 19, "700 to 1350 nm": 6.6}, "mean_interband_ε2_from_800_to_2500_nm": 37}, "structure": {"cell": {"a": 4.377, "c": 10.027}, "sites": [["La", "2d", "1/3", "2/3", 0.2484], ["Pt", "2d", "1/3", "2/3", 0.565], ["Pt", "2d", "1/3", "2/3", 0.9338], ["Ga", "1a", 0, 0, 0], ["Al", "1b", 0, 0, 0.5]], "relaxed_in": "r²SCAN", "starting_structure": "a calculated one from the Open Quantum Materials Database"}, "ground_state": {"method": "r²SCAN", "program": "dft", "energy_above_hull_meV_per_atom": 41, "magnetic_order": "none"}, "notes_on_the_results": {"notes": ["The free electrons' plasma energy is 4.82 eV (5.1 across c and 4.2 along c). The plasmon is given for light polarised across c, where the crystal conducts best. That polarisation's ε₁ first rises through zero at 2.26 eV, but with an ε₂ of 11 that is too damped to count as a plasmon. The lowest zero that is sharp, or has little loss, is the plasmon at 12.48 eV. By axis, the lowest plasmons are: none under 8 eV (a zero at 2.26 eV is too damped) across c and 7.46 eV (a zero at 1.63 eV is too damped) along c.", "Up to 8 eV, the mean ε₂ of the transitions between bands has a local peak of 12 at 3.0 eV. For light polarised across c, the ε₂ of the transitions between bands is already over 1 at 0.3 eV, the lowest energy that is looked at, so no onset is given. A clear window, in which it stays under 1 just above the plasmon, is looked for only where the plasmon lies under 5 eV.", "At 633 nm, by axis, ε is −6.0 + 9.3i across c and 2.5 + 11i along c. Depending on the polarisation, it reflects 58% across c and 39% along c, a contrast of 19 points.", "Between 0.5 and 5 eV, a small sphere of it in water absorbs with its most prominent peak at 2.07 eV, where its cross-section for each volume is 21 μm² per μm³ and ε is −2.9 + 9.4i for the polarisation that absorbs most. By 5 eV that cross-section has risen further, to 65. The sphere's plasmon needs ε₁ near −3.5 and a small ε₂.", "From 2.65 eV to 3.73 eV, ε₁ is negative for one polarisation and positive for another, and that is the widest of several such stretches. But to count as hyperbolic it has to be larger in size than ε₂ in both, and no such range is 0.05 eV wide. Within that stretch it comes nearest at 3.12 eV, where ε is −2.1 + 11i across c and 6.0 + 14i along c."]}, "run_times": {"this_property": ["r²SCAN single point with independent-particle optics (8 atoms, 450 k-points, 149 bands, k·p interpolation between the k-points): 2.1 min on 4 vCPUs (Intel Xeon)."]}}